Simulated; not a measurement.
{"material": "amorphous Si₁₀Ge₆Te₄₉Se₃₅", "nominal_atomic_percent": {"Ge": 6.0, "Se": 35.0, "Si": 10.0, "Te": 49.0}, "how_its_cells_were_made": "A learned potential (a NEP) cooled 6 melts of about 100 atoms (starting temperature 1200 K) at 0.7 K/ps, under 0.3 GPa, and another, PET-MAD, annealed them. VASP, in r²SCAN+rVV10 without spin, then relaxed each glass's atoms and volume at 0 K. The melts were cooled under a load, which was chosen to bring six trial glasses near their measured densities. So fast a quench leaves more disorder than a real glass has, and the composition may really crystallise or unmix.", "caution": "Some of these results are doubtful; see the notes after them.", "cell": "Number 6 of 6. One cell's values scatter about the glass's.", "atoms_in_the_cell": {"Ge": 6, "Se": 35, "Si": 10, "Te": 49}, "structure": {"method": "A learned potential's quench, last relaxed in r²SCAN+rVV10 by our DFT code.", "cubic_cell_side_angstrom": 15.01, "positions_angstrom": {"Ge": [[12.3, 6.38, 1.06], [13.99, 12.03, 4.52], [8.71, 10.44, 6.23], [10.16, 13.47, 1.11], [1.49, 10.91, 2.12], [4.51, 3.22, 2.24]], "Se": [[0.93, 6.1, 13.44], [10.33, 5.04, 6.43], [1.76, 9.2, 6.51], [2.87, 14.18, 4.05], [7.65, 6.71, 8.61], [7.01, 3.11, 7.11], [8.63, 10.6, 3.87], [0.1, 12.39, 6.59], [14.1, 3.5, 4.3], [4.46, 8.37, 3.89], [11.34, 8.02, 14.75], [6.43, 10.0, 6.69], [13.38, 6.85, 5.73], [10.61, 1.59, 6.29], [6.45, 14.76, 5.28], [10.3, 4.84, 13.21], [0.22, 4.0, 7.53], [5.52, 5.29, 1.92], [11.13, 5.72, 3.04], [8.24, 2.72, 3.89], [4.66, 14.0, 10.63], [1.18, 7.47, 8.13], [1.36, 13.65, 9.76], [3.44, 0.95, 7.39], [11.84, 11.33, 5.3], [14.44, 6.56, 2.06], [3.66, 10.54, 9.7], [10.29, 8.68, 6.85], [4.01, 12.54, 7.16], [4.62, 6.86, 7.08], [1.83, 5.89, 4.75], [4.34, 2.79, 4.59], [10.02, 14.11, 3.42], [7.67, 6.82, 4.81], [11.3, 11.4, 1.5]], "Si": [[10.49, 11.89, 3.57], [13.29, 5.59, 3.81], [6.43, 2.04, 5.14], [4.25, 14.42, 5.89], [9.0, 3.21, 6.01], [3.36, 14.08, 8.73], [3.07, 7.62, 5.57], [5.94, 8.03, 5.63], [8.93, 6.85, 6.72], [0.37, 6.04, 6.51]], "Te": [[7.3, 13.11, 9.17], [14.59, 9.82, 3.42], [11.49, 14.92, 14.44], [12.98, 8.19, 11.55], [0.27, 8.55, 14.01], [9.37, 7.12, 10.46], [11.62, 2.33, 8.52], [2.39, 8.8, 0.88], [6.63, 11.27, 12.4], [13.11, 12.16, 10.71], [5.46, 4.49, 10.25], [6.53, 4.72, 14.43], [2.22, 12.24, 13.08], [9.72, 10.71, 12.7], [3.27, 14.99, 0.59], [2.35, 2.47, 10.58], [5.0, 1.61, 10.97], [0.26, 4.98, 9.93], [6.16, 9.98, 10.01], [7.79, 4.1, 11.72], [3.63, 5.91, 13.74], [0.35, 12.91, 0.79], [2.34, 9.82, 11.82], [7.66, 13.13, 0.37], [14.84, 2.6, 1.92], [8.16, 0.72, 9.8], [4.37, 12.48, 14.95], [13.94, 9.8, 9.45], [9.79, 9.89, 10.08], [14.13, 14.12, 3.01], [0.05, 1.22, 13.84], [9.54, 12.56, 7.5], [9.31, 1.52, 13.87], [5.47, 9.46, 14.23], [3.49, 11.7, 3.7], [7.74, 14.52, 12.9], [12.6, 10.97, 13.14], [14.75, 0.47, 8.98], [10.88, 0.2, 10.1], [2.17, 3.06, 13.31], [8.84, 6.69, 14.8], [13.28, 2.99, 12.73], [12.6, 5.88, 9.97], [4.45, 6.85, 11.3], [11.91, 3.89, 14.98], [13.13, 13.65, 7.65], [5.64, 1.44, 0.69], [2.13, 4.09, 1.47], [7.36, 8.89, 1.08]]}}, "density": {"method": "The volume that VASP's r²SCAN+rVV10 gave after the learned potential's quench.", "known_error": "It was about 4% under the measured density in 32 chalcogenide glasses and films.", "g_per_cm3": 4.78}, "thermal_conductivity": {"method": "Calculated by the harmonic theory of Allen and Feldman, in r²SCAN+rVV10 without spin, by our plane-wave PAW DFT code. That relaxed the cell's atoms again at its volume, to 0.003 eV/Å, and found its force constants by perturbation theory, at 300 eV and Γ. They were interpolated to 4×4×4 wavevectors. The long-ranged forces of the Born charges are left out in this cell, where the filled and empty levels at that k-point, which may be a defect's, lie within 0.5 eV, and the levels there are smeared by 0.05 eV. A mode's diffusivity sums its couplings to the others by the heat flux, and we gave that sum's delta function a Gaussian's standard deviation of 0.32 meV, which is four spacings of the lower half of the modes. The modes have Bose–Einstein statistics, and the structure is frozen at every temperature. Anharmonicity, the long free paths of sound waves, any electrons' heat and a film's interfaces are left out.", "known_error": "It usually reads low, and it failed its check on changes. For about 35 chalcogenide glasses and films at room temperature, it gave a median of about 0.75 of the measured value, and 0.6 to 1.15 for eight in ten. Most bulk selenides read about 0.7, as did Ge₂Sb₂Te₅, the best-measured film, while one laboratory's films and two Te-rich glasses mostly read high. It followed the changes among bulk Ge–Ga–Se glasses, but among like tellurides it did worse than assuming none. Other temperatures are unchecked, and many such glasses soften or crystallise below 600 K.", "at_300_k_w_per_m_k": 0.117, "along_x_y_and_z_at_300_k_w_per_m_k": [0.128, 0.114, 0.111], "by_temperature_w_per_m_k": {"100 K": 0.11, "150 K": 0.114, "200 K": 0.116, "250 K": 0.117, "300 K": 0.117, "400 K": 0.118, "500 K": 0.118, "600 K": 0.118}}, "notes_on_the_results": {"caution": ["Some or all of this glass's cells have partly unmixed, into domains about as wide as a cell. So the values can depend on the cell's size, and needn't be a uniform glass's. "]}, "run_times": ["r²SCAN+rVV10 relaxation, perturbation theory and Allen–Feldman sums in our DFT code (100 atoms): 2,837 s on 16 vCPUs (AMD EPYC)."]}